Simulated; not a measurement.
{"formula": "SrRh4Sb2", "space_group": "P4_2/mnm", "property": "Bader charges", "method": {"name": "r²SCAN, with Bader's analysis of the density", "program": "our DFT code", "known_error": "In our tests on over 100 crystals, our DFT code's and VASP's mean charges of an element differed by 0.01 e in the median, and by about 0.3 e at most, in perchlorates, where our DFT code's match a calculation with all the electrons."}, "notes": ["A Bader charge is not an oxidation state: in a salt it's usually smaller, and in an alloy it also counts how the atoms share the space.", "Our own script averages the atoms' charges, and gives any maximum of the density on a bond between two like atoms of a non-metal or metalloid to those atoms.", "Electrons between the atoms, as in an electride, count as an atom's unless the density has a maximum there.", "The values leave out spin–orbit coupling."], "structure": {"cell": {"a": 8.116, "c": 4.033}, "sites": [["Sr", "2a", 0, 0, 0], ["Rh", "8i", 0.1519, 0.5765, 0], ["Sb", "4f", 0.2724, 0.2724, 0]], "relaxed_in": "r²SCAN", "starting_structure": "a calculated one from the Alexandria database"}, "values": {"mean_charges_e": {"Sr": 1.37, "Rh": -0.41, "Sb": 0.13}, "mean_basin_volumes_Å3": {"Sr": 17.6, "Rh": 18.3, "Sb": 21.0}}, "ground_state": {"method": "r²SCAN", "program": "our DFT code", "energy_above_hull_meV_per_atom": 26, "magnetic_order": "none"}, "run_times": {"this_property": ["Our DFT code, r²SCAN single point with Bader charges (14 atoms, 350 k-points): 46 s on 4 vCPUs (AMD EPYC)."]}}